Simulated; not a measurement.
{"series": "Reduction of Se(VI) with only water's ligands, at a net charge of q, to Se(IV), with a proton for each electron", "what_changes": "the net charge q, by protons", "about": "These values are gathered from the members' own records, and the series may have further members that aren't given here. A pair of members is compared in the methods that have both. The methods disagree on it if two put it in opposite orders, each by more than any stated margin, and it's otherwise too close to tell if one is within that margin. Signs are counted likewise. A percentage is null where the mean size is within the margin. Agreement between methods doesn't show that they're right.", "quantities": [{"quantity": "standard potential against the hydrogen electrode, in V, with 12 outer waters", "methods_and_checks": ["Single points in def2-TZVPD and SMD water, with any CCSD(T) in a local approximation (DLPNO) and near its basis limit, on B3LYP-D4's structures and vibrations of the lowest forms that a learned potential proposed, at 25 °C. Any CCSD(T) has ωB97M-V's outer waters. All methods share their arrangements, which scatter by about 6 kJ/mol a solute, so small differences between members may be chance. Against 76 potentials that were measured, or follow from measured constants, ωB97M-V's values with 12 outer waters were 0.20 V off on average (34% of their mean size), with a mean error of +0.12. The other methods' average misses were: PBE0-D3(BJ) 0.19, r²SCAN-D4 0.31, CCSD(T) 0.08 (on 12). Between like-charged cases that differ only in the ion or the ligand, the 104 changes were off by 35% of their measured mean size, and 96% of the 83 of 0.2 V or more had the right sign. Within one oxidation state, the 46 changes were off by 14% of their measured mean size, and 100% of the 35 of 0.2 V or more had the right sign. The check of ωB97M-V, whose marks were 0.3 V, 50% and 85%, was passed."], "members": [{"member": "q = 0", "note": "[SeO₂(OH)₂] + 2 H⁺ + 2 e⁻ ⇌ [SeO(OH)₂] + H₂O. Its record lists a doubt.", "ωB97M-V": 1.08, "PBE0-D3(BJ)": 1.03, "r²SCAN-D4": 0.96, "CCSD(T)": 1.15}, {"member": "q = −1", "note": "[SeO₃(OH)]⁻ + 2 H⁺ + 2 e⁻ ⇌ [SeO₂(OH)]⁻ + H₂O.", "ωB97M-V": 0.89, "PBE0-D3(BJ)": 0.87, "r²SCAN-D4": 0.81, "CCSD(T)": 0.98}, {"member": "q = −2", "note": "[SeO₄]²⁻ + 2 H⁺ + 2 e⁻ ⇌ [SeO₃]²⁻ + H₂O.", "ωB97M-V": 0.71, "PBE0-D3(BJ)": 0.72, "r²SCAN-D4": 0.67, "CCSD(T)": 0.81}], "agreement": {"margin": 0.05, "all methods": {"on_each_member's_sign": {"agree": 3, "disagree": 0}, "on_each_pair's_order": {"agree": 3, "disagree": 0}}, "PBE0-D3(BJ) against ωB97M-V": {"on_each_member's_sign": {"agree": 3, "disagree": 0}, "on_each_pair's_order": {"agree": 3, "disagree": 0}, "mean_difference": -0.02, "mean_absolute_difference_as_percent_of_the_mean_size": 3.0, "mean_absolute_difference_in_changes_between_members_as_percent_of_their_mean_size": 16.2}, "r²SCAN-D4 against ωB97M-V": {"on_each_member's_sign": {"agree": 3, "disagree": 0}, "on_each_pair's_order": {"agree": 3, "disagree": 0}, "mean_difference": -0.08, "mean_absolute_difference_as_percent_of_the_mean_size": 9.0, "mean_absolute_difference_in_changes_between_members_as_percent_of_their_mean_size": 21.6}, "CCSD(T) against ωB97M-V": {"on_each_member's_sign": {"agree": 3, "disagree": 0}, "on_each_pair's_order": {"agree": 3, "disagree": 0}, "mean_difference": 0.0867, "mean_absolute_difference_as_percent_of_the_mean_size": 9.7, "mean_absolute_difference_in_changes_between_members_as_percent_of_their_mean_size": 8.1}}}, {"quantity": "standard potential against the hydrogen electrode, in V, with no outer waters", "methods_and_checks": ["Single points in def2-TZVPD and SMD water, with any CCSD(T) in a local approximation (DLPNO) and near its basis limit, on B3LYP-D4's structures and vibrations of the lowest forms that a learned potential proposed, at 25 °C. Each species' form was chosen by ωB97M-V, allowing for outer waters, and so needn't be its lowest without them, or in another method. Against 76 potentials that were measured, or follow from measured constants, ωB97M-V's values with no outer waters were 0.47 V off on average (83% of their mean size), with a mean error of +0.43. The other methods' average misses were: PBE0-D3(BJ) 0.36, r²SCAN-D4 0.27, LC-ωPBE-D3(BJ) 0.44, CCSD(T) 0.29 (on 12). Between like-charged cases that differ only in the ion or the ligand, the 104 changes were off by 29% of their measured mean size, and 99% of the 83 of 0.2 V or more had the right sign. Within one oxidation state, the 46 changes were off by 18% of their measured mean size, and 100% of the 35 of 0.2 V or more had the right sign. The check of ωB97M-V, whose marks were 0.3 V, 50% and 85%, was missed."], "members": [{"member": "q = 0", "note": "[SeO₂(OH)₂] + 2 H⁺ + 2 e⁻ ⇌ [SeO(OH)₂] + H₂O. Its record lists a doubt.", "ωB97M-V": 1.24, "PBE0-D3(BJ)": 1.2, "r²SCAN-D4": 1.12, "LC-ωPBE-D3(BJ)": 1.19, "CCSD(T)": 1.31}, {"member": "q = −1", "note": "[SeO₃(OH)]⁻ + 2 H⁺ + 2 e⁻ ⇌ [SeO₂(OH)]⁻ + H₂O.", "ωB97M-V": 0.92, "PBE0-D3(BJ)": 0.89, "r²SCAN-D4": 0.83, "LC-ωPBE-D3(BJ)": 0.86, "CCSD(T)": 1.01}, {"member": "q = −2", "note": "[SeO₄]²⁻ + 2 H⁺ + 2 e⁻ ⇌ [SeO₃]²⁻ + H₂O.", "ωB97M-V": 0.61, "PBE0-D3(BJ)": 0.58, "r²SCAN-D4": 0.52, "LC-ωPBE-D3(BJ)": 0.55, "CCSD(T)": 0.7}], "agreement": {"margin": 0.05, "all methods": {"on_each_member's_sign": {"agree": 3, "disagree": 0}, "on_each_pair's_order": {"agree": 3, "disagree": 0}}, "PBE0-D3(BJ) against ωB97M-V": {"on_each_member's_sign": {"agree": 3, "disagree": 0}, "on_each_pair's_order": {"agree": 3, "disagree": 0}, "mean_difference": -0.0333, "mean_absolute_difference_as_percent_of_the_mean_size": 3.6, "mean_absolute_difference_in_changes_between_members_as_percent_of_their_mean_size": 1.6}, "r²SCAN-D4 against ωB97M-V": {"on_each_member's_sign": {"agree": 3, "disagree": 0}, "on_each_pair's_order": {"agree": 3, "disagree": 0}, "mean_difference": -0.1, "mean_absolute_difference_as_percent_of_the_mean_size": 10.8, "mean_absolute_difference_in_changes_between_members_as_percent_of_their_mean_size": 4.8}, "LC-ωPBE-D3(BJ) against ωB97M-V": {"on_each_member's_sign": {"agree": 3, "disagree": 0}, "on_each_pair's_order": {"agree": 3, "disagree": 0}, "mean_difference": -0.0567, "mean_absolute_difference_as_percent_of_the_mean_size": 6.1, "mean_absolute_difference_in_changes_between_members_as_percent_of_their_mean_size": 1.6}, "CCSD(T) against ωB97M-V": {"on_each_member's_sign": {"agree": 3, "disagree": 0}, "on_each_pair's_order": {"agree": 3, "disagree": 0}, "mean_difference": 0.0833, "mean_absolute_difference_as_percent_of_the_mean_size": 9.0, "mean_absolute_difference_in_changes_between_members_as_percent_of_their_mean_size": 3.2}}}]}